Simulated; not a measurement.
{"formula": "C4H4BrCsN2O3", "space_group": "P2_1/c", "property": "band gap", "method": {"name": "HSE06, without phonons or spin–orbit coupling, but for the values that name the coupling", "program": "dft", "known_error": "In our tests on crystals other than halides to which it gave 4 to 6 eV, HSE06 missed 14 measured band gaps by 0.4 eV on average, nearly always too narrow, and 28 edges of absorption by as much, either way."}, "notes": ["Coordinates of k are in the reciprocal axes of the conventional cell."], "structure": {"cell": {"a": 8.974, "b": 9.06, "c": 13.546, "beta": 131.85}, "sites": [["Cs", "4e", 0.1399, 0.1088, 0.3651], ["C", "4e", 0.233, 0.6356, 0.6608], ["C", "4e", 0.3432, 0.7296, 0.1762], ["C", "4e", 0.3399, 0.5116, 0.5573], ["C", "4e", 0.3995, 0.7234, 0.0943], ["O", "4e", 0.1416, 0.6288, 0.6981], ["O", "4e", 0.3641, 0.1045, 0.0226], ["O", "4e", 0.4548, 0.6109, 0.0779], ["N", "4e", 0.2517, 0.5135, 0.6095], ["N", "4e", 0.3962, 0.6444, 0.5429], ["H", "4e", 0.2002, 0.0871, 0.1128], ["H", "4e", 0.2641, 0.6289, 0.1621], ["H", "4e", 0.4861, 0.7313, 0.2799], ["H", "4e", 0.4683, 0.6382, 0.5079], ["Br", "4e", 0.126, 0.1801, 0.6315]], "relaxed_in": "r²SCAN+rVV10", "starting_structure": "a measured one from the Crystallography Open Database"}, "values": {"band_gap_eV": 4.41, "gap_type": "direct", "valence_top_at": "zone-boundary point k = (0.5, 0, −1)", "conduction_bottom_at": "zone-boundary point k = (0.5, 0, −1)", "least_direct_gap_eV": 4.41, "band_gap_with_spin_orbit_eV": 4.31}, "ground_state": {"method": "r²SCAN+rVV10", "program": "dft", "energy_above_hull_meV_per_atom": 86, "band_gap_eV": 3.53, "magnetic_order": "none"}, "notes_on_the_results": {"notes": ["The conduction bands are as low at Γ, to within 0.01 eV.", "The gap with spin–orbit coupling is HSE06's, less the 0.10 eV that the coupling takes from the gap in r²SCAN on this structure."]}, "run_times": {"this_property": ["HSE06 single point with band energies (60 atoms, 8 k-points, bands at 4 k-points): 34 s on 32 vCPUs (AMD EPYC).", "r²SCAN single point, 2 runs (60 atoms): 9 s (12 k-points) and 20 s (54 k-points) on 16 vCPUs (AMD EPYC).", "r²SCAN single point with band energies, 3 runs (60 atoms, 12 k-points): from 13 s (bands at 9 k-points) to 40 s (bands at 59 k-points) on 16 vCPUs (AMD EPYC), summing to 72 s.", "r²SCAN+SOC single point with band energies (60 atoms, 12 k-points, with a search for the band edges over many further k-points): 47 s on 16 vCPUs (AMD EPYC).", "Together these used 58 vCPU-minutes.", "Of these, the runs added for a study of the band edges with spin–orbit coupling (methods run: r²SCAN, r²SCAN+SOC) used 39 vCPU-minutes.", "A calculation may also rest on runs that weren't added for it."]}}